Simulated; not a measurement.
{"formula": "EuTiO3", "space_group": "Pm-3m", "property": "relaxed structure and ground state", "method": {"name": "vdW-DF-cx", "program": "VASP 6.6.1", "in_general": "The crystal is relaxed with density functional theory in VASP, a plane-wave PAW code, using vdW-DF-cx, a nonlocal van der Waals functional, with spin. DFT starts from a learned potential's guess (PET-MAD or PET-OMat) where that lies near the starting structure, and from the starting structure too where the guess goes far. A few collinear magnetic orders are tried wherever a moment survives, and the relaxation keeps the starting symmetry unless such an order lowers it. All this is at 0 K, for perfectly ordered crystals, without zero-point energy, spin–orbit coupling or a Hubbard U. VASP gives the energies, forces and stresses, and our own optimiser moves the atoms and the cell, with the stress corrected for the finite cutoff.", "caveats": ["The ground state's runs didn't search the filling of the open d or f shell, so a state of lower energy, perhaps with a gap, may have been missed."]}, "caution": "Some of these results are doubtful; see the notes after them.", "structure": {"cell": {"a": 3.886}, "sites": [["Eu", "1a", 0, 0, 0], ["Ti", "1b", 0.5, 0.5, 0.5], ["O", "3c", 0, 0.5, 0.5]], "relaxed_in": "vdW-DF-cx", "starting_structure": "a measured one from the Crystallography Open Database", "before_relaxation": {"space_group": "Pm-3m", "cell": {"a": 3.905}, "sites": [["Eu", "1a", 0, 0, 0], ["Ti", "1b", 0.5, 0.5, 0.5], ["O", "3c", 0, 0.5, 0.5]]}}, "values": {"volume_Å3_per_atom": 11.74, "density_g_per_cm3": 7.01, "formation_energy_eV_per_atom": -3.338, "band_gap_eV": 0.0, "magnetic_order": "antiferromagnetic", "net_spin_moment_μB_per_formula_unit": 0.0, "largest_atomic_spin_moment_μB": 6.6}, "measured": ["Measured at an unlisted temperature: a = 3.905 Å (Brous et al., Acta Crystallographica 6, 67, 1953; COD 2310755). The relaxed volume is 1.4% smaller."], "notes_on_the_results": {"notes": ["Relaxed EuTiO₃: space group Pm-3m, 5 atoms in the primitive cell, 11.74 Å³ per atom, 7.01 g/cm³", "Neighbours: Eu has 12 O at 2.75 Å [EuO₁₂ cuboctahedron]. Ti has 6 O at 1.94 Å [TiO₆ octahedron]. O has 2 Ti at 1.94 Å (180° apart) and 4 Eu at 2.75 Å. The shortest Eu–Ti distance is 3.37 Å, Eu–Eu 3.89 Å and Ti–Ti 3.89 Å.", "Formation energy: −3.338 eV per atom, from bcc Eu (space group Im-3m, antiferromagnetic in vdW-DF-cx), ω-Ti (space group P6/mmm; vdW-DF-cx puts this form 14 meV per atom lower than hcp Ti) and O₂ molecules.", "Magnetism: undecided, since the lowest states are too close to rank with confidence. One has a net moment of 6.9 μB per formula unit, and the results here are for another, which is antiferromagnetic, with no net moment. Spins are opposed in all of the Eu–Eu pairs at 3.89 Å and in none at 5.50 Å. The spins form alternating (111) layers, 2.2 Å apart. The pairs that O bridges at over 140° are Eu–O–Eu at 5.50 Å (180°), all parallel. The moments within atomic spheres, whose radii are about 0.4 of each atom's shortest bond and so grow with it, are Eu ±6.60 μB.", "This is the lowest state found from 16 collinear starts. On the structure relaxed from parallel spins, rougher runs with fewer k-points give the states these energies in meV per Eu, by the share of Eu–Eu pairs that are opposed: this order (all at 3.89 Å and none at 5.50 Å), −5.9; parallel, 0; 2/3 at 3.89 Å and 2/3 at 5.50 Å, +5.3; 1/3 at 3.89 Å and 2/3 at 5.50 Å, +6.7. With the full k-points, and relaxed only where that promised a gain, this state lies 5.7 meV per Eu below parallel spins. This order promised next to none, so its structure is the one to which the parallel start relaxed.", "Band gap (vdW-DF-cx): none, as the valence and conduction bands overlap, by at least 0.04 eV. The density of states at the Fermi level, averaged over about 0.1 eV, is 0.55 per eV per atom. But vdW-DF-cx puts europium's filled 4f states too high, which often closes a gap. The electrons here nearly fill whole bands, so the real crystal may well be a semiconductor."], "on_the_method": {"caveats": ["The density of states at the Fermi level, averaged over about 0.1 eV, is 0.55 per eV per atom. But vdW-DF-cx puts europium's filled 4f states too high, which often closes a gap."]}}, "run_times": {"this_calculation": ["VASP, vdW-DF-cx single point, 22 runs (spin-polarised): from 21 s (5 atoms, 5×5×5 k-mesh, light settings) to 2.2 min (10 atoms, 7×7×7 k-mesh) on 16 vCPUs, summing to 21 min.", "VASP, vdW-DF-cx single point, 3 runs (20 atoms, 64 k-points, spin-polarised, light settings): 2.0 to 3.5 min each on 32 vCPUs, summing to 8.2 min.", "The learned potential PET-OMat, finite-difference Hessian to precondition DFT's relaxation (5 atoms): 10 s on 4 vCPUs (Intel Xeon).", "VASP, vdW-DF-cx relaxation (5 atoms, 500 k-points, spin-polarised, 3 steps): 94 s on 16 vCPUs (Intel Xeon).", "VASP, vdW-DF-cx single point with band energies (10 atoms, 7×7×7 k-mesh, bands at 45 k-points, spin-polarised): 4.2 min on 16 vCPUs (Intel Xeon).", "Together these used 11 vCPU-hours."]}}